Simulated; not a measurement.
{"formula": "NbAs", "space_group": "I4_1md", "property": "dilute substitutional solute", "of": {"solute": "Ru"}, "method": {"name": "r²SCAN supercell, relaxed in a fixed cell and corrected for its strain", "program": "our DFT code", "known_error": "In pure non-magnetic metals, plain r²SCAN missed 22 measured heats of solution by 0.13 eV on average and up to 0.5, 32 changes of volume by 0.6 Å³ and up to 3.8, with transition metals' the worst, and 18 bindings with a vacancy by 0.07 eV and up to 0.2, and all three heats at saturation were 0.3 to 0.7 eV too high; no compound was checked."}, "notes": ["One atom of Ru took the place of one of Nb or As in a supercell of 48 atoms that repeats every 9.8 Å, and the atoms were relaxed in the fixed cell. Each of two unlike sites was calculated.", "No site between the atoms was calculated. Each relaxation kept its starting symmetry, so a lower form with less would have been missed. Zero-point motion and the entropy of vibrations are left out."], "caution": "Some of these results are doubtful; see the notes after them.", "values": {"replaces": "Nb", "heat_of_solution_from_its_element_eV": 0.83, "chemical_potential_of_the_replaced_atom_for_that_heat_from_its_element_eV": -1.35, "heat_of_solution_at_saturation_eV": 1.38, "change_of_volume_Å3_per_solute_atom": -3.9}, "structure": {"cell": {"a": 3.458, "c": 11.763}, "sites": [["Nb", "4a", 0, 0, 0], ["As", "4a", 0, 0, 0.4178]], "relaxed_in": "r²SCAN", "starting_structure": "a measured one from the Crystallography Open Database"}, "ground_state": {"method": "r²SCAN", "program": "our DFT code", "energy_above_hull_meV_per_atom": 0, "magnetic_order": "none"}, "notes_on_the_results": {"notes": ["Its heat of solution on Nb is 0.83 eV, counted from hcp Ru (space group P6_3/mmc). That is for the growth of the host that favours the solute most, with a chemical potential, counted from the element at 0 K, of −1.35 eV for Nb, in equilibrium with solid NbAs₂ from the Materials Project. It would be 3.09 eV on As, in the growth that favours each. So those differences aren't site preferences. In a growth in which the host is poorest in Nb, the Ru prefers the site of Nb to that of As by 3.28 eV. In a growth in which the host is poorest in As, the Ru prefers the site of Nb to that of As by 1.25 eV. At saturation the heat on Nb is 1.38 eV, with chemical potentials, counted from the elements at 0 K, of −0.22 eV for Ru and −1.02 eV for Nb, in equilibrium with solid RuAs₂ from the Materials Project and solid NbRuAs (structure by analogy). That heat depends on how stable solid NbRuAs really is, for which only a predicted structure was used. The higher that is, the less dissolves.", "Relaxing moves the nearest atoms: 6 As by 0.03 Å inwards on average. By the cell's stress and the host's bulk modulus, each atom of Ru would shrink the crystal by 3.9 Å³, or 22% of a mean atom's volume. The Ru has next to no moment.", "Only the neutral solute was calculated. The host's bands only touch or overlap slightly, so the real crystal may have a gap, and a charged solute may then cost less.", "The remaining notes are on the crystal's structure and ground state.", "Only estimates put some other structures of this formula higher, so one may still be lower. They rest partly on a stored DFT result in ABINIT's r²SCAN, shifted by a fit to the scale of our DFT code's r²SCAN, and partly on a structure that a learned potential relaxed, and DFT didn't.", "The ground state's bands, in r²SCAN, touch or overlap only slightly, and that functional can close a real gap."]}, "run_times": {"this_property": ["Choice of a supercell: 3 s on 16 vCPUs (AMD EPYC).", "Our DFT code, r²SCAN single point, 7 runs: from 20 s (4 atoms, 2,304 k-points) to 3.5 min (48 atoms, 192 k-points) on 16 vCPUs, summing to 9.6 min.", "Our DFT code, r²SCAN relaxation in a fixed cell, 4 runs (48 atoms, 3×3×3 k-mesh): from 39 s to 61 s (both of those: 4 steps) on 16 vCPUs (AMD EPYC), summing to 3.5 min.", "Together these used 3.5 vCPU-hours.", "Its runs, timed or not, include those on the perfect crystal, but not any shared ones behind its elements' energies and its competing phases."]}}